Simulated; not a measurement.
{"formula": "HfNbFeSi2", "space_group": "C2/m", "property": "Bader charges", "method": {"name": "r²SCAN, with Bader's analysis of the density", "program": "our DFT code", "known_error": "In our tests on over 100 crystals, our DFT code's and VASP's mean charges of an element differed by 0.01 e in the median, and by about 0.3 e at most, in perchlorates, where our DFT code's match a calculation with all the electrons."}, "notes": ["Sites are numbered by element in the order of the structure's list, and are given only where an element's atoms differ by 0.05 e or more.", "A Bader charge is not an oxidation state: in a salt it's usually smaller, and in an alloy it also counts how the atoms share the space.", "Our own script averages the atoms' charges, and gives any maximum of the density on a bond between two like atoms of a non-metal or metalloid to those atoms.", "Electrons between the atoms, as in an electride, count as an atom's unless the density has a maximum there.", "The values leave out spin–orbit coupling.", "The remaining notes are on the crystal's structure and ground state.", "r²SCAN puts the magnetic metals Cr, Fe and Co too low in energy beside many of their compounds, so one that has been made can seem unstable, most of all where that element is among its competing phases.", "r²SCAN can give a metal moments that are too large, or that the real one lacks, and can choose the wrong order."], "caution": "The crystal's structure or ground state is in some doubt; see the notes after the results.", "structure": {"cell": {"a": 9.553, "b": 3.873, "c": 9.234, "beta": 118.99}, "sites": [["Hf", "4i", 0.0022, 0, 0.1766], ["Nb", "4i", 0.1859, 0, 0.5946], ["Fe", "4i", 0.2787, 0, 0.1293], ["Si", "4i", 0.3514, 0, 0.9236], ["Si", "4i", 0.4836, 0, 0.6196]], "relaxed_in": "r²SCAN", "starting_structure": "a calculated one from the Open Quantum Materials Database"}, "values": {"mean_charges_e": {"Hf": 1.58, "Nb": 0.93, "Fe": -0.67, "Si": -0.91}, "charges_of_unlike_sites_e": {"Si1": -0.65, "Si2": -1.18}, "mean_basin_volumes_Å3": {"Hf": 13.1, "Nb": 15.8, "Fe": 13.2, "Si": 16.3}}, "ground_state": {"method": "r²SCAN", "program": "our DFT code", "energy_above_hull_meV_per_atom": 60, "magnetic_order": "antiferromagnetic"}, "notes_on_the_results": {"notes": ["The remaining notes are on the crystal's structure and ground state.", "In its magnetic order, a distortion shifts atoms by up to 0.01 Å, which is averaged out in the structure that is given."]}, "run_times": {"this_property": ["Our DFT code, r²SCAN single point with Bader charges (20 atoms, 350 k-points, spin-polarised): 2.8 min on 16 vCPUs (AMD EPYC)."]}}